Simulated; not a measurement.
{"formula": "In2Ga2Al", "space_group": "P4/mbm", "property": "relaxed structure and formation energy", "method": {"name": "r²SCAN", "program": "dft", "known_error": "On alloys and other crystals with few anions or none in our tests, it missed measured formation enthalpies by 0.05 eV per atom and volumes by 1.5% on average. Its competing phases and elements may have used any of our builds. Put on one zero, their energies agreed within 0.13 meV per atom in nine of ten, but about one magnetic run in fifty ended in another state."}, "notes": ["A learned potential took the relaxation's first steps, and DFT finished it. No distortion of lower symmetry was looked for, except any that an order of spins or orbitals brings, so the crystal may be unstable against one.", "The hull is built from a list of measured and predicted phases of these elements, in the same method. Most of those were relaxed by a learned potential and then loosely by DFT, which in a few left the potential's cell as it was.", "The states at the Fermi level are averaged over about 0.1 eV.", "The formation energy is relative to tetragonal In, α-Ga and fcc Al.", "Our list of phases has no other structure of this formula, so none was compared."], "structure": {"cell": {"a": 6.967, "c": 4.434}, "sites": [["In", "4g", 0.1821, 0.6821, 0], ["Ga", "4h", 0.3687, 0.8687, 0.5], ["Al", "2b", 0, 0, 0.5]], "relaxed_in": "r²SCAN", "before_relaxation": {"source": "a calculated one from the Alexandria database", "space_group": "P4/mbm", "cell": {"a": 6.909, "c": 4.719}, "sites": [["In", "4g", 0.1791, 0.6791, 0], ["Ga", "4h", 0.3646, 0.8646, 0.5], ["Al", "2b", 0, 0, 0.5]]}}, "values": {"formation_energy_eV_per_atom": 0.131, "energy_above_hull_meV_per_atom": 131, "cohesive_energy_eV_per_atom": 2.68, "band_gap_eV": 0.0, "states_at_fermi_level_per_eV_per_atom": 0.41, "unenhanced_sommerfeld_coefficient_mJ_per_K2_per_mol_of_atoms": 0.98, "density_g_per_cm3": 6.11, "volume_Å3_per_atom": 21.52, "magnetic_order": "none", "dimensions_of_bonding": 3, "is_polar": false, "nearest_neighbours_Å": {"Ga–Ga": 2.59, "Ga–Al": 2.73, "In–Ga": 2.88}, "neighbours": {"In": "6 Ga (2 at 2.88 and 4 at 3.13 Å), 4 Al at 3.38 Å and 5 In (1 at 3.59 and 4 at 3.61 Å)", "Ga": "1 Ga at 2.59 Å, 2 Al at 2.73 Å and 6 In (2 at 2.88 and 4 at 3.13 Å)", "Al": "4 Ga at 2.73 Å and 8 In at 3.38 Å [cuboctahedron]"}, "lowest_mixture_of_other_formulas": [{"formula": "Ga", "share_of_atoms": 0.4}, {"formula": "In", "share_of_atoms": 0.4}, {"formula": "Al", "share_of_atoms": 0.2}], "energy_above_that_mixture_meV_per_atom": 131}, "notes_on_the_results": {"notes": ["No moments survive from a start with parallel spins."]}, "run_times": {"relaxation_and_ground_state": ["The learned potential PET-MAD, first guess at the structure, which DFT may not use (10 atoms): 10 s on 4 vCPUs (Intel Xeon).", "r²SCAN single point, 4 runs (10 atoms): from 11 s (144 k-points, light settings) to 28 s (432 k-points) on 4 vCPUs (Intel Xeon), summing to 73 s.", "r²SCAN relaxation (10 atoms, 160 k-points, 5 steps): 18 s on 4 vCPUs (Intel Xeon).", "r²SCAN relaxation (10 atoms, 432 k-points, 12 steps): 14 s on 16 vCPUs (AMD EPYC).", "r²SCAN single point with band energies (10 atoms, 192 k-points, bands at 128 k-points): 12 s on 16 vCPUs (Intel Xeon).", "Together these used 14 vCPU-minutes."]}}